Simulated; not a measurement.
{"material": "amorphous Zr₄₁Si₂₆Al₂₃Hf₁₀ oxide", "family": "amorphous high-κ oxides", "design": {"base": "Zr", "second": "Hf", "second_percent": 10, "third": "Al", "third_percent": 23, "fourth": "Si", "fourth_percent": 26, "nitrogen": 0}, "nominal_atomic_percent": {"Al": 7.97, "Hf": 3.47, "O": 65.34, "Si": 9.01, "Zr": 14.21}, "method": "One cell of this glass, which learned potentials quenched from the melt and DFT then relaxed. One cell's values scatter about the glass's. Springs kept the hot anions from pairing. So fast a quench leaves more disorder than a real glass has, and the composition may really crystallise or unmix. VASP then calculated the cells in r²SCAN+rVV10 at one k-point, without spin. A cell counts as relaxed if no force is over 0.15 eV/Å. A learned potential proposes how the ions follow a strain or a field, and directions in which it slides are pinned. That can leave one cell's modulus a fifth too high. The moduli are Voigt's averages, an upper bound. Neighbours are counted within 1.32 times the cation's usual distance to its three nearest anions, and their means are over the cations. The mean bond length averages each kind of bond's median. The formation energy is from the elements' crystals and molecules, whose runs had their own cutoff and k-meshes, with no correction. The electrons' responses are plain r²SCAN's. The spectrum is of independent electrons on a finer mesh, with the empty bands raised by HSE06's shift. Tauc's line is fitted where α is 30,000 to 200,000 per cm, and no gap is given where it ends well below the cells' lowest transitions. The index is at 633 nm, from ε∞ in a finite field, with that spectrum's dispersion.", "check_against_measurements": {"summary": "Against measurements on dense films and bulk glasses of oxides and oxynitrides, this method's mean error, and its root-mean-square error in a change, were: density 1% low and 5% (45 cases); Young's modulus 18% low and 21% (29 cases); index 1% high and 3% (34 cases); dielectric constant κ 3% low and 37% (76 cases); Tauc gap 13% low and 23% (31 cases, and 1 with no value). Over amorphous materials of all sorts, they were 1% high and 2% for 50 bond lengths, and 1% high and 13% for 53 coordination numbers. No formation energy or thermal conductivity was compared.", "properties": {"density": {"bar": "met", "least_change_taken_as_resolved": "12%"}, "Young's modulus": {"bar": "missed, with an error in a change of 21% (23% among films), against a bar of 11% and 64% for predicting no change", "least_change_taken_as_resolved": "26%"}, "refractive index": {"bar": "missed, with an error in a change of 4.1% among films, against a bar of 3.5% and 19% for predicting no change", "least_change_taken_as_resolved": "7%"}, "dielectric constant κ": {"bar": "missed, with an error in a change of 37% (45% among films), against a bar of 15% and 90% for predicting no change", "least_change_taken_as_resolved": "57%"}, "Tauc gap": {"bar": "missed, with an error in a change of 23%, against a bar of 9% and 39% for predicting no change", "least_change_taken_as_resolved": "26%"}, "mean bond length": {"bar": "missed, with an error in a change of 2.7% among films, against a bar of 2% and 22% for predicting no change", "least_change_taken_as_resolved": "4%"}, "mean coordination number": {"bar": "missed, with an error in a change of 13% (15% among films), against a bar of 10% and 69% for predicting no change", "least_change_taken_as_resolved": "17%"}}}, "known_limit": "In the comparison with measurements, five of nine films with much La or Zr had a calculated κ of 1.6 to 1.8 times the measured one, though two of LaLuO₃ had a third too little. So a rise in κ that comes from adding either may not be real.", "atoms_in_the_cell": {"Al": 8, "Hf": 4, "O": 66, "Si": 9, "Zr": 14}, "density_g_per_cm3": 4.639, "youngs_modulus_gpa": 102.136, "mean_coordination": 5.429, "mean_bond_length_angstrom": 1.964, "formation_energy_ev_per_atom": -3.345, "static_dielectric_constant": 13.243, "refractive_index": 1.89, "tauc_gap_ev": 5.444, "bulk_modulus_gpa": 84.124, "shear_modulus_gpa": 39.354, "electronic_dielectric_constant": 3.482, "hse06_gap_between_levels_at_gamma_ev": 5.321, "failures": [], "structure_from_the_learned_potential": {"cubic_cell_side_angstrom": 10.819, "positions_angstrom": {"Al": [[3.819, 5.975, 7.852], [5.763, 3.983, 7.602], [6.65, 10.711, 4.493], [9.229, 2.4, 1.446], [1.507, 9.292, 3.772], [1.928, 1.66, 9.127], [6.618, 3.896, 1.125], [10.818, 8.814, 9.554]], "Hf": [[7.094, 3.422, 4.3], [9.545, 0.506, 4.844], [6.022, 0.735, 1.836], [3.908, 5.526, 10.677]], "O": [[0.412, 7.13, 9.495], [4.853, 4.928, 9.049], [4.128, 4.382, 6.793], [7.334, 4.798, 7.993], [8.841, 2.403, 4.706], [10.184, 3.238, 0.156], [4.835, 4.244, 4.211], [5.044, 7.425, 4.372], [5.226, 10.574, 5.676], [5.934, 9.009, 7.317], [6.616, 7.724, 9.554], [2.011, 0.124, 2.875], [1.91, 0.553, 7.789], [8.951, 1.272, 10.766], [5.507, 10.121, 3.209], [0.536, 1.733, 4.357], [6.223, 1.555, 3.875], [7.759, 0.103, 5.884], [2.34, 4.225, 0.198], [1.624, 8.721, 1.993], [10.675, 0.732, 9.21], [7.592, 4.404, 10.624], [7.847, 10.514, 8.915], [6.908, 4.944, 2.59], [10.345, 0.691, 6.572], [9.604, 5.196, 8.925], [7.957, 7.355, 7.288], [5.933, 2.284, 8.295], [8.523, 5.185, 4.713], [2.182, 5.677, 8.837], [8.11, 10.364, 3.454], [10.661, 4.472, 6.281], [9.418, 3.758, 2.621], [5.313, 1.642, 0.088], [2.925, 9.654, 4.888], [10.581, 5.743, 1.084], [3.495, 2.436, 9.375], [10.061, 7.56, 2.799], [4.15, 1.375, 2.311], [7.769, 7.751, 1.813], [3.578, 2.179, 5.261], [2.203, 4.415, 5.058], [0.005, 9.356, 7.943], [4.853, 4.068, 1.06], [10.621, 9.835, 3.913], [5.358, 6.72, 7.191], [1.796, 9.022, 9.994], [7.371, 2.379, 1.731], [5.14, 6.719, 1.095], [3.067, 5.768, 2.582], [2.233, 6.738, 0.353], [2.935, 7.05, 6.578], [10.475, 7.043, 6.366], [10.274, 1.056, 2.152], [8.816, 2.764, 8.756], [0.717, 2.979, 9.079], [6.506, 3.439, 6.057], [4.653, 9.653, 0.754], [1.603, 7.55, 4.185], [2.196, 0.918, 0.03], [9.643, 9.453, 10.764], [4.853, 0.105, 8.775], [3.722, 7.37, 9.274], [7.378, 10.224, 0.744], [0.208, 5.449, 3.716], [1.69, 2.637, 2.201]], "Si": [[2.097, 7.309, 9.623], [3.667, 3.795, 5.324], [0.93, 1.375, 2.811], [8.284, 4.259, 9.178], [8.476, 10.603, 10.371], [4.883, 1.598, 9.339], [6.526, 7.599, 7.927], [10.079, 2.224, 9.643], [0.374, 0.072, 7.751]], "Zr": [[9.051, 5.782, 6.724], [4.92, 5.928, 3.058], [9.054, 5.764, 2.646], [3.26, 2.588, 0.887], [4.372, 8.405, 5.902], [10.556, 3.646, 4.526], [9.233, 9.223, 2.247], [6.481, 0.166, 7.512], [1.25, 6.221, 5.617], [0.518, 4.956, 10.126], [3.919, 0.552, 4.234], [1.281, 6.646, 2.276], [6.223, 8.295, 0.55], [2.705, 9.925, 0.76]]}}, "structure_relaxed_by_dft": {"cubic_cell_side_angstrom": 10.796, "positions_angstrom": {"Al": [[3.815, 5.959, 7.838], [5.747, 3.983, 7.59], [6.637, 10.674, 4.479], [9.215, 2.386, 1.444], [1.503, 9.263, 3.762], [1.914, 1.647, 9.111], [6.607, 3.882, 1.121], [10.789, 8.795, 9.525]], "Hf": [[7.086, 3.412, 4.3], [9.513, 0.499, 4.843], [6.003, 0.738, 1.839], [3.91, 5.522, 10.654]], "O": [[0.424, 7.114, 9.489], [4.853, 4.91, 9.028], [4.115, 4.376, 6.777], [7.312, 4.811, 7.972], [8.834, 2.4, 4.692], [10.17, 3.227, 0.155], [4.828, 4.222, 4.208], [5.032, 7.41, 4.376], [5.215, 10.552, 5.664], [5.91, 8.997, 7.317], [6.628, 7.686, 9.535], [2.018, 0.112, 2.858], [1.921, 0.542, 7.764], [8.931, 1.272, 10.729], [5.479, 10.102, 3.203], [0.537, 1.701, 4.347], [6.227, 1.55, 3.866], [7.743, 0.087, 5.87], [2.331, 4.243, 0.234], [1.575, 8.713, 1.976], [10.681, 0.729, 9.197], [7.583, 4.402, 10.607], [7.824, 10.493, 8.88], [6.9, 4.922, 2.582], [10.318, 0.728, 6.572], [9.582, 5.202, 8.903], [7.95, 7.373, 7.243], [5.917, 2.295, 8.299], [8.495, 5.171, 4.704], [2.201, 5.662, 8.851], [8.09, 10.352, 3.43], [10.64, 4.471, 6.28], [9.412, 3.737, 2.616], [5.293, 1.63, 0.094], [2.906, 9.627, 4.882], [10.574, 5.724, 1.073], [3.47, 2.446, 9.37], [10.045, 7.534, 2.788], [4.14, 1.397, 2.325], [7.75, 7.751, 1.815], [3.578, 2.157, 5.276], [2.173, 4.366, 5.039], [10.792, 9.334, 7.909], [4.846, 4.058, 1.056], [10.6, 9.81, 3.913], [5.354, 6.703, 7.173], [1.791, 9.019, 9.951], [7.362, 2.367, 1.714], [5.135, 6.699, 1.099], [3.065, 5.752, 2.611], [2.284, 6.778, 0.372], [2.914, 7.014, 6.571], [10.443, 7.04, 6.324], [10.247, 1.02, 2.134], [8.797, 2.772, 8.723], [0.715, 2.98, 9.044], [6.5, 3.411, 6.063], [4.644, 9.639, 0.762], [1.604, 7.531, 4.165], [2.182, 0.92, 0.031], [9.614, 9.431, 10.735], [4.813, 0.114, 8.744], [3.733, 7.367, 9.232], [7.353, 10.212, 0.739], [0.211, 5.429, 3.701], [1.666, 2.628, 2.199]], "Si": [[2.11, 7.316, 9.607], [3.652, 3.773, 5.315], [0.923, 1.35, 2.8], [8.262, 4.266, 9.153], [8.443, 10.58, 10.341], [4.857, 1.603, 9.326], [6.522, 7.59, 7.908], [10.052, 2.216, 9.617], [0.379, 0.071, 7.722]], "Zr": [[9.022, 5.771, 6.7], [4.921, 5.913, 3.061], [9.034, 5.752, 2.64], [3.244, 2.593, 0.898], [4.354, 8.38, 5.914], [10.562, 3.629, 4.521], [9.234, 9.207, 2.239], [6.447, 0.185, 7.481], [1.244, 6.201, 5.602], [0.521, 4.938, 10.096], [3.901, 0.543, 4.227], [1.283, 6.628, 2.26], [6.209, 8.277, 0.549], [2.693, 9.906, 0.76]]}}, "run_times": ["melt and quench on the learned potential PET-MAD-S 1.6 (with VASP's single points, to correct its pressure), 6 runs (98 to 101 atoms): 3,612 to 5,515 s each on 4 vCPUs (AMD EPYC, Intel Xeon).", "r²SCAN+rVV10 relaxation in VASP, 6 runs (98 to 101 atoms): 318 to 1,046 s each on 16 vCPUs (AMD EPYC, Intel Xeon).", "r²SCAN response to a field in VASP, 4 runs (98 to 101 atoms): 910 to 2,327 s each on 16 vCPUs (AMD EPYC, Intel Xeon).", "r²SCAN+rVV10 force constants in VASP, 4 runs (98 to 101 atoms): 573 to 801 s each on 16 vCPUs (AMD EPYC, Intel Xeon).", "r²SCAN+rVV10 elastic constants in VASP, 5 runs (98 to 101 atoms): 697 to 1,769 s each on 16 vCPUs (AMD EPYC).", "HSE06 levels in VASP, 4 runs (98 to 101 atoms): 172 to 358 s each on 16 vCPUs (AMD EPYC).", "r²SCAN optical spectrum in VASP, 4 runs (98 to 101 atoms): 626 to 1,014 s each on 16 vCPUs (AMD EPYC).", "r²SCAN+rVV10 elastic constants in VASP, with no result: 1,217 s on 16 vCPUs (Intel Xeon)."]}